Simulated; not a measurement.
{"formula": "Mg3Zn2Ga2", "space_group": "Immm", "property": "electric field gradients and quadrupole couplings", "method": {"name": "r²SCAN", "program": "dft", "known_error": "In our tests on 74 crystals, 83 quadrupole couplings of various elements lay typically 10% from the measured ones, and within 25% four times in five, though small ones can be far off."}, "notes": ["The gradients are for atoms at rest. Vzz is the tensor's principal value of largest size. A coupling is the size of eQVzz/h, for the isotope's tabulated quadrupole moment Q (Stone, IAEA, INDC(NDS)-0833, 2021). A site's number counts its element's sites in the structure's order."], "caution": "Some of these results are doubtful; see the notes after them.", "structure": {"cell": {"a": 3.329, "b": 4.269, "c": 17.752}, "sites": [["Mg", "2a", 0, 0, 0], ["Mg", "4j", 0.5, 0, 0.301], ["Zn", "4i", 0, 0, 0.4318], ["Ga", "4j", 0.5, 0, 0.1432]], "relaxed_in": "r²SCAN", "starting_structure": "a calculated one from the Alexandria database"}, "values": {"sites": {"Mg1": {"Vzz_1e21_V_per_m2": -0.26, "asymmetry": 0.05, "isotope": "25Mg", "quadrupole_coupling_size_MHz": 1.27, "highest_NQR_line_MHz": 0.38}, "Mg2": {"Vzz_1e21_V_per_m2": -0.53, "asymmetry": 0.82, "isotope": "25Mg", "quadrupole_coupling_size_MHz": 2.57, "highest_NQR_line_MHz": 0.7}, "Zn": {"Vzz_1e21_V_per_m2": 6.59, "asymmetry": 0.05, "isotope": "67Zn", "quadrupole_coupling_size_MHz": 19.5, "highest_NQR_line_MHz": 5.83}, "Ga": {"Vzz_1e21_V_per_m2": 8.9, "asymmetry": 0.27, "Vzz_axis": "along a", "isotope": "69Ga", "quadrupole_coupling_size_MHz": 36.8, "highest_NQR_line_MHz": 18.6}}}, "ground_state": {"method": "r²SCAN", "program": "dft", "energy_above_hull_meV_per_atom": 43, "magnetic_order": "none"}, "notes_on_the_results": {"notes": ["By Löwdin's projections, Ga's p orbital along the axis of Vzz holds 0.91 electrons, and the two across it 1.29 each on average. These counts move charge from anions to cations, so they compare only between sites with like neighbours, and to about 0.03 electron. In our tests such counts followed large changes of a gradient, but not always those of about 10%.", "At Mg1, Mg2 and Zn, a coarser mesh of k-points may change the gradient by up to a quarter, or by 0.04 × 10²¹ V/m² where it is small.", "Where the asymmetry is near 1, Vzz's sign and axis say little."]}, "run_times": {"this_property": ["r²SCAN single point with electric field gradients, 2 runs (7 atoms): 11 s (3,125 k-points) and 12 s (1,620 k-points) on 16 vCPUs.", "r²SCAN single point (7 atoms, 675 k-points): 18 s on 4 vCPUs (AMD EPYC).", "Together these used 7.3 vCPU-minutes."]}}